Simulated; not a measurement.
{"formula": "Na(N2H4)2(BH4)", "space_group": "Cc", "property": "refractive index and optical absorption", "method": {"name": "r²SCAN by independent particles, moved to HSE06's gap, without excitons, local fields, phonons or spin–orbit coupling", "program": "dft", "known_error": "In our tests on 54 crystals with direct gaps over 1.2 eV, it missed the refractive index measured below the gap by 3% on average, while Abbe numbers were about a quarter too high, and absorption near the edge was often only half the measured."}, "notes": ["The onsets share the error of HSE06's gap. In our tests on 19 crystals other than halides to which it gave over 6 eV, HSE06 missed the measured gap, mostly an edge of absorption, by 0.65 eV on average, and was usually too narrow.", "Coordinates of k are in the reciprocal axes of the conventional cell.", "The remaining notes are on the crystal's structure and ground state.", "The gap in r²SCAN is typically 20 to 30% too narrow, by our tests."], "structure": {"cell": {"a": 6.333, "b": 11.392, "c": 8.457, "beta": 101.6}, "sites": [["Na", "4a", 0, 0.077, 0.0011], ["B", "4a", 0.2232, 0.2515, 0.2496], ["N", "4a", 0.1973, 0.0924, 0.6558], ["N", "4a", 0.2127, 0.434, 0.668], ["N", "4a", 0.2918, 0.4086, 0.837], ["N", "4a", 0.2856, 0.0778, 0.8261], ["H", "4a", 0.0664, 0.2671, 0.14], ["H", "4a", 0.0751, 0.3874, 0.628], ["H", "4a", 0.0739, 0.1505, 0.6486], ["H", "4a", 0.1716, 0.373, 0.8855], ["H", "4a", 0.1712, 0.4797, 0.1619], ["H", "4a", 0.1683, 0.2473, 0.3803], ["H", "4a", 0.3085, 0.1323, 0.6023], ["H", "4a", 0.3119, 0.1597, 0.2255], ["H", "4a", 0.3362, 0.007, 0.3398], ["H", "4a", 0.3474, 0.3331, 0.2513], ["H", "4a", 0.405, 0.3448, 0.8411], ["H", "4a", 0.4192, 0.1293, 0.8564]], "relaxed_in": "r²SCAN", "starting_structure": "a calculated one from the Materials Cloud three-dimensional crystals database, as copied in the data set Massive Atomic Diversity"}, "values": {"refractive_index_at_long_wavelengths": 1.52, "electronic_permittivity": 2.32, "refractive_index_at_589_nm": 1.54, "refractive_index_at_589_nm_by_polarisation": {"along b": 1.53, "at 34° from a": 1.53, "at 45° from c": 1.55}, "birefringence_at_long_wavelengths": 0.021, "birefringence_at_589_nm": 0.021, "abbe_number": 56, "onset_of_direct_absorption_at_1_per_μm_eV": 6.82, "onset_above_band_gap_eV": 0.04, "onset_of_direct_absorption_at_10_per_μm_eV": 7.42, "direct_absorption_at_589_nm_per_μm": 0, "efficiency_of_an_ideal_solar_cell_0.5_μm_thick_by_direct_absorption_percent": 0.0}, "ground_state": {"method": "r²SCAN", "program": "dft", "energy_above_hull_meV_per_atom": 227, "magnetic_order": "none"}, "notes_on_the_results": {"notes": ["Every transition is moved up by 1.09 eV, which makes the least direct gap 6.80 eV, as in HSE06. The band gap in HSE06 is 6.78 eV, and without phonons nothing is absorbed between the two.", "The transition across r²SCAN's least direct gap, at the zone-boundary point k = (0.5, 0.5, −0.5), is weak: its Kane energy 2|p|²/m is 0.58 eV, as a mean over polarisations. The first transition at that point whose mean Kane energy is 1 eV or more lies 2.18 eV higher.", "Some polarisation reaches 1 per μm at 6.80 eV, and at 7.06 eV all of them do, a spread of 0.26 eV. The first polarisation lies at 10° from c and the last at 22° from a, 90° apart.", "Up to 14 eV, the mean ε₂, smoothed by 0.1 eV, has peaks of 2.7 at 9.8 eV and 2.7 at 10.9 eV."]}, "run_times": {"this_property": ["HSE06 single point with band energies (36 atoms, 18 k-points, bands at 4 k-points): 32 s on 16 vCPUs (AMD EPYC).", "r²SCAN single point with independent-particle optics, 2 runs (36 atoms, 75 k-points): 12 s (1 k-point for the optics, 59 empty bands) and 2.8 min (84 empty bands, k·p interpolation between the k-points) on 16 vCPUs (AMD EPYC).", "Together these used 56 vCPU-minutes."]}}